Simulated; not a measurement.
{"material": "amorphous SiO₂/largely crystalline HfO₂ with an oxide layer of 75% B and 25% Li", "family": "dipole layers between amorphous silica and largely crystalline hafnia", "design": {"dopant": "Li", "codopant": "B", "share": 75}, "added_cations_1e14_per_cm2": {"B": 5.44, "Li": 1.81}, "method": "Learned potentials made this structure. NEP89 quenched the two films, and PET-MAD relaxed them, and then, with every mass set to 25 u, melted the middle of the stack at 5000 K, held it at 3200 K for 4.5 ps, cooled it to 1400 K in 9 ps and then to 100 K, and relaxed it. r²SCAN at 500 eV (PAW, Γ point, dipole correction) then relaxed it for up to 12 steps, towards 0.12 eV/Å. Atoms tagged 0 stayed where the potentials put them, and those tagged 2 moved as one body. The undoped stacks' and crystalline oxides' values were calculated beforehand in the DFT code, with the same PAW files. A threshold shift is the vacuum step of a blank, which is the same stack with a layer of HfO₂, less this stack's.", "check_against_measurements": "This method missed its check: for six elements, differences between mean shifts were 0.32 V off, where 0.25 was allowed and predicting no change gives 0.44. That supports a large change's direction, and not its size. The other quantities are unchecked. No measured shift was compared for B. No measured shift was compared for Li.", "limits": "There is no silicon channel, gate metal or fixed charge, and the layer was put at the interface by hand. The potentials have no explicit long-range electrostatics. PET-MAD's energies favour large dipoles more than r²SCAN's do, so it probably exaggerates differences between layers. The slab's free faces can set its gap. The melt's height is fixed by an assumed volume for each oxide, which the added thickness mostly repeats.", "note": "This is one small glass. Its step scatters from glass to glass by 0.6 to 1.2 V, depending on the layer, so only the mean of many is a prediction. A state's shares are as the DFT code divides it among the atoms, and another division would give other shares.", "zero_of_the_shifts": "The blank only adds HfO₂ to HfO₂, which should shift nothing, yet its vacuum step lies 0.26 ± 0.05 V from that of the stack with no layer, for an unknown cause. So the zero of these shifts is unsure by about that much, and those from the blank were mostly more negative than the measured ones.", "threshold_shift_of_all_cells_V": {"mean": -0.619, "standard_error": 0.096, "cells": 128, "mean_from_the_stack_with_no_layer": -0.355}, "r2SCAN": {"vacuum_step_hafnia_less_silica_eV": -1.59, "slab_gap_eV": 3.981, "highest_filled_state_shares": {"Si": 0.06, "O": 0.94, "Hf": 0.0, "B": 0.0, "Li": 0.0}, "lowest_empty_state_shares": {"Si": 0.0, "O": 0.39, "Hf": 0.6, "B": 0.0, "Li": 0.0}, "threshold_shift_V": -0.431, "largest_force_left_eV_per_angstrom": 0.241, "dopants": {"B": {"effective_coordination_number": 2.79, "oxygen_bond_angstrom": 1.352, "share_of_its_oxygens_on_Si": 0.25, "share_of_its_oxygens_on_Hf": 0.56}, "Li": {"effective_coordination_number": 3.32, "oxygen_bond_angstrom": 1.966, "share_of_its_oxygens_on_Si": 0.0, "share_of_its_oxygens_on_Hf": 0.62}}, "Si_O_Si_bridges": 43, "oxygens_on_one_Si": 11, "O_O_bonds": 0}, "structure_from_the_learned_potentials": {"cell_angstrom": [10.5, 10.5, 28.0], "elements": "Si O O Si O O Si O O O O O O O O O O O Si Si O Si O O O O Si Si O O Si O O Si Si O Si O Si Si O O O O Si Si O O O O O O O Si Si O O O Si Si Si O O Si O O O Si O O O Si O Hf Hf O Hf O O O Hf O O Hf O O O O O O Hf Hf Hf O O O O Hf O Hf Hf O O Hf Hf O O Hf O Hf Hf O Hf O Hf O Hf O O O O O Hf O O Hf O O O Hf O O O O O O O O O O O Hf O Hf O O B B Li O O O O B B B Li O O B O O", "tags": "110110010111001001101111011001000100010100000111100100100011011010001010111222122112212221121211222211121221122221121111221122121121211221221112111111111111111111", "positions_angstrom": [[3.656, 10.075, 11.532], [3.632, 6.471, 9.922], [6.627, 9.704, 5.379], [6.745, 5.284, 19.156], [8.835, 6.242, 11.943], [6.718, 4.893, 7.573], [4.509, 2.993, 8.286], [5.876, 2.939, 9.159], [7.6, 8.615, 7.67], [7.616, 3.958, 19.231], [5.326, 7.476, 11.697], [6.454, 9.227, 10.117], [5.556, 5.339, 5.235], [1.045, 4.351, 5.896], [3.842, 9.917, 9.927], [8.348, 3.036, 8.236], [1.243, 9.675, 5.51], [5.232, 4.989, 11.852], [0.846, 9.3, 12.108], [0.204, 8.68, 6.286], [2.531, 9.113, 12.232], [6.221, 8.811, 11.669], [3.259, 1.11, 11.978], [1.957, 2.569, 13.54], [4.457, 6.346, 7.355], [5.074, 2.966, 13.22], [4.341, 6.276, 11.379], [7.862, 9.688, 6.455], [9.864, 2.401, 6.199], [0.833, 9.251, 10.487], [4.021, 10.445, 8.395], [7.293, 3.114, 5.788], [2.915, 6.08, 5.262], [0.213, 3.193, 9.722], [3.371, 5.82, 8.418], [4.822, 3.277, 6.706], [7.117, 3.914, 8.816], [8.961, 9.342, 9.706], [1.555, 5.878, 6.152], [8.921, 5.893, 10.306], [3.652, 4.265, 8.835], [3.831, 10.454, 5.275], [1.917, 5.953, 7.733], [3.85, 1.557, 8.485], [6.113, 4.17, 6.234], [2.351, 2.498, 11.95], [7.706, 6.975, 9.715], [10.322, 8.209, 12.786], [5.122, 9.909, 12.26], [1.891, 1.73, 6.128], [5.171, 9.845, 7.414], [3.396, 3.685, 11.68], [8.015, 0.734, 6.944], [0.844, 2.901, 6.632], [8.802, 7.516, 12.947], [9.223, 9.119, 5.778], [2.683, 10.059, 7.56], [0.941, 3.118, 8.246], [10.35, 8.546, 9.414], [7.644, 8.504, 9.277], [2.395, 0.167, 6.073], [7.724, 1.574, 11.535], [7.603, 8.597, 12.483], [8.362, 2.306, 6.765], [1.301, 2.633, 10.797], [4.749, 7.971, 5.356], [0.517, 7.113, 5.894], [4.431, 6.442, 5.741], [10.153, 6.971, 9.688], [0.293, 8.938, 7.893], [10.13, 4.605, 10.141], [5.069, 9.499, 5.814], [7.112, 10.484, 16.77], [7.753, 6.76, 16.375], [5.028, 4.181, 16.808], [3.793, 9.166, 20.945], [4.91, 7.418, 21.234], [6.275, 0.415, 22.706], [2.484, 0.956, 18.515], [3.792, 5.671, 20.946], [4.908, 0.417, 21.231], [9.252, 2.149, 14.078], [10.306, 3.999, 19.192], [7.574, 9.16, 22.335], [3.793, 2.169, 20.944], [10.392, 7.634, 19.127], [9.043, 5.664, 20.946], [6.32, 2.161, 20.748], [8.718, 0.411, 22.757], [5.24, 0.072, 18.963], [1.622, 9.293, 18.686], [2.325, 9.165, 22.339], [0.882, 5.601, 18.519], [3.469, 3.919, 22.758], [8.42, 7.146, 14.503], [3.281, 9.331, 17.281], [8.718, 3.909, 22.756], [4.908, 3.92, 21.232], [8.723, 7.413, 22.763], [7.57, 2.16, 22.332], [0.608, 1.254, 14.53], [9.026, 2.043, 17.809], [2.739, 7.655, 14.718], [2.322, 2.167, 22.334], [4.147, 0.808, 17.472], [1.026, 3.917, 22.708], [9.045, 9.16, 20.945], [7.304, 2.006, 18.809], [7.182, 1.1, 14.649], [10.162, 7.412, 21.237], [10.158, 3.912, 21.232], [1.074, 9.156, 20.755], [7.573, 5.661, 22.335], [0.586, 1.406, 16.573], [9.323, 0.065, 17.341], [3.474, 7.419, 22.765], [0.79, 2.33, 18.372], [3.932, 5.735, 16.44], [0.09, 0.264, 19.047], [5.672, 2.31, 17.686], [6.321, 9.159, 20.751], [6.281, 7.413, 22.708], [4.086, 7.421, 17.419], [5.06, 7.672, 19.142], [6.276, 3.915, 22.706], [2.322, 5.668, 22.338], [1.869, 4.005, 17.861], [1.07, 2.161, 20.75], [7.415, 6.594, 18.547], [3.871, 1.585, 14.341], [6.321, 5.662, 20.75], [9.317, 0.117, 15.22], [1.071, 5.661, 20.752], [9.933, 6.498, 17.148], [6.067, 7.942, 16.757], [3.469, 0.418, 22.756], [9.042, 2.16, 20.942], [5.126, 0.359, 15.514], [1.031, 7.412, 22.713], [1.027, 0.417, 22.707], [5.225, 4.765, 18.752], [6.69, 8.987, 18.567], [8.614, 8.493, 17.54], [10.159, 0.411, 21.233], [7.716, 4.658, 10.088], [3.137, 6.401, 12.56], [6.499, 0.421, 15.651], [2.939, 7.105, 13.626], [7.056, 2.42, 13.054], [0.516, 0.194, 12.823], [3.844, 2.612, 15.994], [9.673, 1.89, 9.975], [2.31, 7.202, 18.456], [8.58, 1.134, 14.636], [8.681, 1.71, 10.77], [4.615, 3.842, 12.278], [2.12, 9.157, 15.64], [2.452, 0.349, 14.872], [6.741, 5.038, 16.279], [9.922, 7.815, 17.764], [0.374, 8.926, 17.155], [7.932, 0.066, 19.058]]}, "structure_after_r2SCAN": {"cell_angstrom": [10.5, 10.5, 28.0], "elements": "Si O O Si O O Si O O O O O O O O O O O Si Si O Si O O O O Si Si O O Si O O Si Si O Si O Si Si O O O O Si Si O O O O O O O Si Si O O O Si Si Si O O Si O O O Si O O O Si O Hf Hf O Hf O O O Hf O O Hf O O O O O O Hf Hf Hf O O O O Hf O Hf Hf O O Hf Hf O O Hf O Hf Hf O Hf O Hf O Hf O O O O O Hf O O Hf O O O Hf O O O O O O O O O O O Hf O Hf O O B B Li O O O O B B B Li O O B O O", "tags": "110110010111001001101111011001000100010100000111100100100011011010001010111222122112212221121211222211121221122221121111221122121121211221221112111111111111111111", "positions_angstrom": [[3.768, 10.087, 11.465], [3.675, 6.501, 9.904], [6.627, 9.704, 5.379], [7.161, 5.186, 18.753], [8.95, 6.284, 11.838], [6.718, 4.893, 7.573], [4.509, 2.993, 8.286], [5.873, 2.949, 9.166], [7.6, 8.615, 7.67], [8.084, 3.903, 18.831], [5.332, 7.628, 11.671], [6.54, 9.304, 10.099], [5.556, 5.339, 5.235], [1.045, 4.351, 5.896], [3.935, 9.844, 9.888], [8.348, 3.036, 8.236], [1.243, 9.675, 5.51], [5.44, 5.117, 11.746], [1.016, 9.32, 11.944], [0.204, 8.68, 6.286], [2.676, 9.101, 12.16], [6.32, 8.905, 11.648], [3.425, 1.16, 11.76], [2.279, 2.694, 13.365], [4.457, 6.346, 7.355], [5.416, 2.974, 12.926], [4.459, 6.345, 11.317], [7.862, 9.688, 6.455], [9.864, 2.401, 6.199], [1.006, 9.124, 10.348], [4.021, 10.445, 8.395], [7.293, 3.114, 5.788], [2.915, 6.08, 5.262], [0.269, 3.203, 9.718], [3.371, 5.82, 8.418], [4.822, 3.277, 6.706], [7.117, 3.914, 8.816], [9.038, 9.277, 9.75], [1.555, 5.878, 6.152], [8.937, 5.875, 10.231], [3.652, 4.265, 8.835], [3.831, 10.454, 5.275], [1.917, 5.953, 7.733], [3.85, 1.557, 8.485], [6.113, 4.17, 6.234], [2.591, 2.599, 11.779], [7.702, 6.977, 9.697], [10.458, 8.295, 12.64], [5.236, 10.039, 12.249], [1.891, 1.73, 6.128], [5.171, 9.845, 7.414], [3.707, 3.691, 11.422], [8.015, 0.734, 6.944], [0.844, 2.901, 6.632], [8.965, 7.588, 12.778], [9.223, 9.119, 5.778], [2.683, 10.059, 7.56], [0.941, 3.118, 8.246], [10.402, 8.472, 9.375], [7.688, 8.508, 9.27], [2.395, 0.167, 6.073], [7.814, 1.444, 11.398], [7.705, 8.642, 12.429], [8.362, 2.306, 6.765], [1.434, 2.772, 10.751], [4.749, 7.971, 5.356], [0.517, 7.113, 5.894], [4.431, 6.442, 5.741], [10.155, 6.898, 9.541], [0.293, 8.938, 7.893], [10.114, 4.57, 10.133], [5.069, 9.499, 5.814], [7.527, 10.39, 16.393], [8.13, 6.647, 16.09], [5.417, 4.07, 16.448], [4.237, 9.116, 20.517], [5.355, 7.368, 20.806], [6.72, 0.365, 22.278], [2.919, 0.977, 18.167], [4.236, 5.622, 20.517], [5.352, 0.367, 20.803], [9.59, 2.262, 13.789], [10.754, 3.958, 18.768], [8.018, 9.11, 21.906], [4.237, 2.119, 20.515], [10.845, 7.602, 18.701], [9.488, 5.614, 20.518], [6.764, 2.111, 20.32], [9.162, 0.361, 22.328], [5.666, 0.034, 18.577], [2.025, 9.217, 18.28], [2.77, 9.115, 21.91], [1.336, 5.542, 18.079], [3.913, 3.869, 22.33], [8.718, 7.159, 14.305], [3.662, 9.347, 16.919], [9.162, 3.859, 22.327], [5.352, 3.87, 20.803], [9.167, 7.363, 22.334], [8.015, 2.11, 21.904], [0.966, 1.33, 14.211], [9.452, 1.983, 17.382], [3.334, 7.686, 14.716], [2.767, 2.117, 21.906], [4.547, 0.777, 17.108], [1.471, 3.868, 22.279], [9.489, 9.11, 20.517], [7.752, 1.956, 18.406], [7.532, 1.185, 14.373], [10.606, 7.362, 20.809], [10.602, 3.862, 20.804], [1.518, 9.106, 20.326], [8.018, 5.612, 21.906], [1.028, 1.314, 16.219], [9.73, -0.001, 16.949], [3.919, 7.37, 22.336], [1.234, 2.281, 17.985], [4.35, 5.643, 16.103], [0.519, 0.204, 18.641], [6.134, 2.232, 17.275], [6.766, 9.109, 20.322], [6.725, 7.363, 22.28], [4.484, 7.411, 16.926], [5.447, 7.631, 18.694], [6.721, 3.866, 22.278], [2.767, 5.618, 21.909], [2.312, 3.944, 17.424], [1.514, 2.111, 20.322], [7.809, 6.525, 18.187], [4.319, 1.454, 13.963], [6.765, 5.613, 20.321], [9.673, 0.179, 14.849], [1.515, 5.611, 20.324], [10.363, 6.433, 16.748], [6.474, 7.874, 16.361], [3.913, 0.369, 22.328], [9.487, 2.11, 20.514], [5.524, 0.25, 15.168], [1.476, 7.362, 22.285], [1.472, 0.367, 22.279], [5.648, 4.604, 18.418], [7.095, 8.947, 18.164], [9.036, 8.424, 17.172], [10.603, 0.362, 20.804], [7.717, 4.661, 10.082], [3.305, 6.36, 12.571], [6.89, 0.385, 15.316], [3.327, 7.065, 13.643], [7.413, 2.584, 12.846], [0.739, 0.286, 12.508], [4.268, 2.493, 15.628], [9.829, 1.829, 9.941], [2.735, 7.151, 18.011], [8.932, 1.224, 14.323], [8.812, 1.587, 10.685], [4.908, 3.884, 12.049], [2.452, 9.229, 15.34], [2.807, 0.333, 14.444], [7.131, 4.916, 15.947], [10.345, 7.759, 17.343], [0.785, 8.87, 16.719], [8.363, 0.019, 18.664]]}, "run_times": ["melt and quench of 2 cells with the learned potential PET-MAD, 64 runs (162 atoms): 2,270 to 5,914 s each on 4 vCPUs (AMD EPYC, Intel Xeon).", "r²SCAN relaxation, 128 runs (162 atoms): 100 to 643 s each on 16 vCPUs (AMD EPYC, Intel Xeon).", "HSE06 single point, 4 runs (162 atoms): 391 to 588 s each on 16 vCPUs (AMD EPYC)."]}